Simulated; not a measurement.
{"formula": "Sr2YCu2GaO7", "space_group": "Ima2", "property": "surface energy and band edges", "of": {"face": "(1 1 0)", "terminations": ["half a plane of O, with O (out of SrGaO2) at 0.67 Å and Cu at 1.26 Å beneath it as cut", "O, with SrGaO (out of SrGaO2) at 0.24 Å, O at 0.45 Å, half a plane of O at 0.97 Å and SrO at 1.23 Å beneath it as cut"]}, "method": {"name": "r²SCAN on a slab", "program": "dft"}, "notes": ["The cut isn't flat, but goes round some atoms.", "The cut breaks 15.8 Sr–O (2.74 to 3.10 Å), 7.9 Cu–O (1.92 to 2.41 Å), 6.3 Y–O (2.40 to 2.43 Å) and 3.2 Ga–O (1.89 Å) bonds per nm², for the two new faces together.", "The slab's two sides differ, so its energy and stress are their means, and any pair of numbers is in the order of the terminations.", "The slab is bare and stoichiometric. A learned potential (PET-OMat) chose its cut.", "The remaining notes are on the crystal's structure and ground state.", "r²SCAN can choose the wrong magnetic order, or give one to a crystal that really has none."], "caution": "Some of these results are doubtful; see the notes after them.", "structure": {"cell": {"a": 22.901, "b": 5.462, "c": 5.369}, "sites": [["Sr", "8c", 0.1508, 0.0151, 0], ["Y", "4a", 0, 0, 0.0025], ["Cu", "8c", 0.0713, 0.5007, 0.0029], ["Ga", "4b", 0.25, 0.5699, 0.96], ["O", "4b", 0.25, 0.617, 0.6096], ["O", "8c", 0.062, 0.2466, 0.2497], ["O", "8c", 0.0644, 0.7474, 0.2556], ["O", "8c", 0.176, 0.0416, 0.5241]], "relaxed_in": "r²SCAN", "starting_structure": "a calculated one from the Materials Project", "slab": {"atoms": 78, "thickness_A": 15.9, "surface_cell": {"a": 5.37, "b": 12.07, "gamma": 77.2}}}, "values": {"mean_surface_energy_J_per_m2": null, "ionisation_energy_eV": null, "electron_affinity_eV": null}, "ground_state": {"method": "r²SCAN", "program": "dft", "energy_above_hull_meV_per_atom": 0, "magnetic_order": "antiferromagnetic"}, "notes_on_the_results": {"notes": ["As cut, the slab seems to have an electric field inside, from a polar cut or from charge that passes between its sides, and it wasn't relaxed. Another termination of this face needn't have one. Such a field tilts a slab's levels, and makes its energy depend on its thickness. So its figures are unreliable, and none is given as a value.", "The remaining notes are on the crystal's structure and ground state.", "Without a U, the gap in r²SCAN of a compound with moments on an open d shell can be several times too narrow."], "on_the_method": {"known_error": "None applies, since it gives no value."}}, "run_times": {"this_property": ["The learned potential PET-OMat, first guess at the structure, which DFT may not use (26 atoms): 9 s on 4 vCPUs (AMD EPYC).", "The learned potential PET-OMat, screening and relaxations of candidate slabs, 7 runs: from 68 s (at most 96 atoms, 1 face) to 9.8 min (at most 200 atoms, 8 faces) on 16 vCPUs, summing to 21 min.", "r²SCAN single point, 30 runs (spin-polarised): from 28 s (26 atoms, 108 k-points) to 24 min (104 atoms, 32 k-points, cell with vacuum) on 16 vCPUs, summing to 3.2 h.", "r²SCAN single point, 7 runs (spin-polarised, cell with vacuum): from 14 min to 50 min (both of those: 130 atoms, 40 k-points) on 32 vCPUs (Intel Xeon), summing to 3.1 h.", "r²SCAN relaxation in a fixed cell, 6 runs (spin-polarised, cell with vacuum): from 2.3 min (78 atoms, 10 k-points, 7 steps) to 12 min (104 atoms, 15 k-points, 5 steps) on 16 vCPUs, summing to 41 min.", "r²SCAN relaxation in a fixed cell, 3 runs (spin-polarised, cell with vacuum): from 18 min (130 atoms, 21 k-points, 6 steps) to 26 min (156 atoms, 15 k-points, 5 steps) on 32 vCPUs (Intel Xeon), summing to 63 min.", "HSE06 single point with band energies (26 atoms, 25 k-points, bands at 5 k-points, spin-polarised): 88 s on 16 vCPUs (AMD EPYC).", "r²SCAN single point with band energies (26 atoms, 25 k-points, bands at 1 k-point, spin-polarised): 47 s on 4 vCPUs (Intel Xeon).", "r²SCAN single point with band energies (156 atoms, 32 k-points, bands at 17 k-points, spin-polarised, cell with vacuum): 38 min on 32 vCPUs (Intel Xeon).", "r²SCAN single point with band energies (26 atoms, 64 k-points, bands at 1 k-point, spin-polarised): 16 s on 16 vCPUs (AMD EPYC).", "HSE06 single point, 2 runs (78 atoms, 8 k-points, spin-polarised, cell with vacuum): 20 to 22 min each on 16 vCPUs (AMD EPYC).", "HSE06 single point (104 atoms, 6 k-points, spin-polarised, cell with vacuum): 22 min on 32 vCPUs (Intel Xeon).", "Together these used 242 vCPU-hours.", "These runs were for 8 cuts of its faces together."]}}